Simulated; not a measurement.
{"formula": "YScPd2Bi2", "space_group": "Pm", "property": "orbital make-up of the electronic states", "method": {"name": "r²SCAN, with Löwdin's projections of the states", "program": "our DFT code", "known_error": "In our tests on 61 crystals, our DFT code and VASP agreed within 0.05 eV on a centre and 1 point on a share nine times in ten, but another choice of orbitals often changes a share by 10 to 60% of itself, and typically moves a centre by 0.1 eV, or by 0.3 for an early metal's d and 0.7 for a metal's p."}, "notes": ["Our DFT code projects the states on free atoms' orbitals, made orthogonal by Löwdin's method, and our own script averages over energy, so counts and shares are approximate.", "A shell's centre is the mean energy of the middle 80% of its filled states, over all its element's atoms, and its marks are the means around their 10% and 90% points. Its count includes its share of the bonds, so a formally empty shell has one too.", "Energies are from the valence-band top, and states are counted down to −12 eV, or −17 for Y 4d, Sc 3d, Bi 6s and Bi 6p. A shell may have gaps between its marks, so its centre is a mean and needn't be a level. Weight in a distant band can pull a mark far out, and the centre too.", "The shares of the highest filled and the lowest empty state are means over any states that are degenerate with them. Those within 0.3 eV can differ, since a flatter band nearby can outweigh that state.", "The rest of the states lies in shells that aren't named, such as most elements' outer s, or in no orbital, as between the atoms. Most metals' empty p shells aren't projected on, so their neighbours' counts and shares take in part of that weight.", "The d shells of Y and Sc are wide enough to take in part of the neighbours' states, so their weight in the filled states can be too high.", "These states are calculated without spin–orbit coupling, which would split Bi 6p, and could mix or swap the make-up of the band edges.", "The remaining notes are on the crystal's structure and ground state.", "The ground state's band edges weren't searched for again with spin–orbit coupling, so its gap with that may be too wide. The ground state's two gaps alone don't show whether spin–orbit coupling has inverted the bands.", "Without spin–orbit coupling, the gap in r²SCAN of a compound of Pb, Bi or Po can be far wider than the real one, as it is in PbTe and Bi₂Te₃."], "structure": {"cell": {"a": 9.308, "b": 4.654, "c": 13.958, "beta": 109.45}, "sites": [["Y", "1a", 0, 0, 0], ["Y", "1a", 0.2506, 0, 0.4981], ["Y", "1a", 0.5019, 0, -0.0001], ["Y", "1b", 0.1242, 0.5, 0.7475], ["Sc", "1a", 0.7479, 0, 0.4963], ["Sc", "1b", 0.3764, 0.5, 0.2497], ["Sc", "1b", 0.6254, 0.5, 0.7464], ["Sc", "1b", 0.8752, 0.5, 0.2504], ["Pd", "1a", 0.1864, 0, 0.8736], ["Pd", "1a", 0.441, 0, 0.3705], ["Pd", "1a", 0.6867, 0, 0.8681], ["Pd", "1a", 0.9314, 0, 0.3717], ["Pd", "1b", 0.0649, 0.5, 0.1315], ["Pd", "1b", 0.3211, 0.5, 0.6251], ["Pd", "1b", 0.568, 0.5, 0.1308], ["Pd", "1b", 0.8051, 0.5, 0.619], ["Bi", "1a", 0.1258, 0, 0.2512], ["Bi", "1a", 0.3789, 0, 0.7486], ["Bi", "1a", 0.6266, 0, 0.2505], ["Bi", "1a", 0.8691, 0, 0.7434], ["Bi", "1b", 0.2524, 0.5, 0.0035], ["Bi", "1b", 0.502, 0.5, 0.4949], ["Bi", "1b", 0.7506, 0.5, 0.9986], ["Bi", "1b", 0.9951, 0.5, 0.4963]], "relaxed_in": "r²SCAN", "starting_structure": "a calculated one from the Open Quantum Materials Database"}, "values": {"filled_shells": {"Y 4d": {"electrons_per_atom": 2.0, "centre_eV": -2.9, "lower_mark_eV": null, "upper_mark_eV": -1.0}, "Sc 3d": {"electrons_per_atom": 1.7, "centre_eV": -2.43, "lower_mark_eV": -5.6, "upper_mark_eV": -0.8}, "Pd 4d": {"electrons_per_atom": 9.3, "centre_eV": -3.91, "lower_mark_eV": -4.8, "upper_mark_eV": -2.6}, "Bi 6s": {"electrons_per_atom": 1.6, "centre_eV": -11.71, "lower_mark_eV": -12.0, "upper_mark_eV": -8.3}, "Bi 6p": {"electrons_per_atom": 3.8, "centre_eV": -3.28, "lower_mark_eV": -5.3, "upper_mark_eV": -1.3}}, "shares_within_0.3_eV_of_the_valence_band_top_percent": {"Sc 3d": 39, "Y 4d": 27, "Bi 6p": 23, "Pd 4d": 4, "the rest": 6}, "shares_within_0.3_eV_of_the_conduction_band_bottom_percent": {"Sc 3d": 35, "Y 4d": 28, "Pd 4d": 14, "Bi 6p": 13, "Bi 6s": 2, "the rest": 8}, "shares_of_the_highest_filled_state_percent": {"Sc 3d": 46, "Y 4d": 32, "Bi 6p": 15, "Pd 4d": 1, "the rest": 7}, "shares_of_the_lowest_empty_state_percent": {"Sc 3d": 33, "Y 4d": 31, "Pd 4d": 17, "Bi 6p": 14, "the rest": 5}}, "ground_state": {"method": "r²SCAN", "program": "our DFT code", "energy_above_hull_meV_per_atom": 9, "magnetic_order": "none"}, "notes_on_the_results": {"notes": ["Part of Y 4d lies far down, among the s bands, which pull its lower mark down to −7.6 eV, so that isn't given as a value."]}, "run_times": {"this_property": ["Our DFT code, r²SCAN single point with density of states (24 atoms, 84 k-points, 420-point k-mesh for the density of states): 4.8 min on 16 vCPUs (AMD EPYC)."]}}